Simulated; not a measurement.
{"film": "amorphous In–Ga–Zn oxide (In:Ga:Zn = 1:3:6)", "defect": "one H in an oxygen vacancy", "method": "Plane-wave PAW DFT in VASP 6.6.1, with the potentials In_d, Ga_d_GW, Zn, O and H, at 450 eV, in a periodic amorphous cell of about 72 metal atoms, made self-consistent at the one k-point (¼, ¼, ¼). Each run begins with a rough one in PBEsol, which in a charged cell gives a BRMIX warning, as it starts from neutral atoms. Every run is a single point at a structure that r²SCAN relaxed in our DFT code, in a cell that a learned potential had quenched. A defect's structure is a minimum from a search about one site. It needn't be the lowest there, nor its charge the stable one. The cell has one defect for about 100 O, and a uniform background cancels any charge. Its O are matched to the perfect film's by the least movement, which also names any vacant site, and a distance from the defect is from the nearest of that site and its H. r²SCAN and LAK are meta-GGAs, and HSE06 is a screened hybrid. A shift is a core electron's binding energy, as XPS sees it, less its element's mean in the perfect cell. An initial-state shift has no hole, and is that of the depth of r²SCAN's 1s level, for the metals too. A shift with the hole comes from the cost in total energy of taking an electron from one atom's O 1s, In 3d, Ga 2p or Zn 2p shell and out of the cell, while the valence electrons relax, without spin, and the atoms and the other core electrons are held. That cost less the 1s level's depth is set against its mean over eight O, or two atoms of that metal, drawn at random from the perfect cell, and the difference is added to the initial-state shift. A defect's cell is aligned with the perfect one on the levels of the half of the atoms that lie furthest from the defect. The atoms described are any hydroxyl's O, the nearest metal to any H on metal and, where electrons are trapped, the nearby metal or pair of metals whose spheres gain most s electrons in r²SCAN. Beside an H, those must also match the metals that hold the electrons in our DFT code. If that leaves no O or no metal, the most changed one is added, which is that within 4 Å whose 1s level the defect moves most, up or down. In, Ga and Zn count as bonded to O within 2.65, 2.35 and 2.5 Å, and to H within 2.45, 2.2 and 2.25, and H to O within 1.3.", "film's_making": "The film is modelled by 8 cubic, periodic and stoichiometric cells of 154 atoms, with no surface and no hydrogen of their own. A learned potential cooled each from a melt, at 10 K/ps from 1,900 to 700 K, at no pressure. r²SCAN relaxed the cells to zero pressure, though a cube keeps a shear stress of about 1 GPa, and aged them: it put a vacancy (neutral, and +2) or a proton at each O, or a hydride beside each metal atom, relaxed, undid that and relaxed again, and kept any form that was over 0.04 eV lower with no O–O or metal–metal bond. A wider search can still find lower ones. A sputtered or ALD film isn't made so, and its structure may differ.", "known_errors": "An initial-state shift can have the wrong sign beside a defect: in our first 450 or so defects, r²SCAN's hole added 0.4 to 1.0 eV at a hydroxyl, and took 0.3 to 1.0 eV from a metal with trapped electrons, 0.2 ± 0.1 from a hydride's metal and 0.1 ± 0.2 from an O beside a vacancy. Beside a charged defect that was alone, with no free carriers, the shifts would be roughly 0.2 eV higher for each positive charge and lower for each negative one, which can be 100% of them, and that isn't added. The few drawn atoms leave the zero of the shifts with a hole unsure by about 0.04 eV, or 8% of a shift of 0.5 eV. In five defects' cells, a cutoff of 600 eV or four k-points moved r²SCAN's shifts by at most 0.01 eV, or 2% of their mean size. Between gases, such shifts were within about 5% of those of PySCF with all electrons, though each metal had only two or three gases. No larger cell was tried, and no second code has repeated a film.", "lab_check": "Against hydroxyls' measured O 1s shifts in eight crystalline hydroxides and oxyhydroxides, r²SCAN's were 14% (0.16 eV) off on average, mostly too small, which passes our bar of 25%. LAK's and HSE06's were 12% off. In amorphous InGaZnO₄, ZnGa₂O₄ and ZnAl₂O₄, seven separations of O 1s from a metal's line, less the same in that metal's own oxide, were 92% (0.23 eV) off in r²SCAN, which misses that bar, though the sources themselves scatter by 0.1 to 0.3 eV. The shifts of metal–metal bonds in GaSe and InSe had the right sign and were 33% too small, but are too few for a test. No shift at a vacancy or a hydride was checked.", "series": "XPS shifts: single H atoms in oxygen vacancies in amorphous In–Ga–Zn oxide (In:Ga:Zn = 1:3:6)", "cell": {"name": "cell 1, site 88", "atoms_with_no_defect": "In7 Ga21 Zn42 O84", "side_Å": 12.53, "film's_density_g/cm³": 5.44}, "charge": "−1", "hydrogen_is": "H on metal", "metals_about_the_vacant_site_in_the_perfect_film": "Ga2Zn", "atoms_within_4_Å_of_the_defect_or_described_below,_by_their_numbers_in_this_cell,_xyz_in_Å": "the vacant site: 0.17 -0.49 -0.63; H 153: 0.00 0.00 0.00; Zn 36: 0.06 1.55 -0.47; Ga 26: 0.31 -1.72 0.70; Ga 8: 0.07 -0.48 -3.03; O 135: 0.58 1.18 -2.39; Zn 44: -0.03 -2.90 -1.32; O 121: -1.12 -1.72 -2.45; O 91: -1.38 -1.37 1.65; O 92: 1.92 -0.93 1.50; O 93: -2.09 1.58 0.40; Ga 12: -2.59 -0.11 0.93; O 126: 1.55 2.30 0.54; Zn 61: 2.70 0.67 0.67; O 127: 1.74 -1.27 -3.20; O 117: 3.37 0.53 -1.29; Ga 17: 2.42 1.51 -2.55; O 76: -0.55 1.57 3.21; O 101: -0.62 3.47 -1.07; Ga 20: -2.36 2.71 -1.11; O 90: 0.67 -3.21 1.95; Zn 53: -1.49 -0.27 3.50; Zn 31: 3.57 -1.13 -2.31; Zn 59: -1.90 2.57 2.13; Zn 67: 1.76 -0.33 3.42; O 97: -2.45 1.63 -2.50; O 73: -3.61 -1.36 0.10", "about_this_form": ["A wider search in r²SCAN has since found a lower form at this site and charge.", "In r²SCAN this form's highest filled level lies over the conduction edge or within 0.3 eV of it, so in a larger cell the band may take its electrons.", "Its H is bonded as at charge +1, and metals nearby trap the two further electrons. Except in Ga-rich films with no In, such forms nearly always lie over their site's form at +1 in HSE06, even with the Fermi level at the conduction edge."], "atoms": [{"line": "O 1s of atom 91", "is": "the most changed O within 4 Å", "neighbours_(and_how_many_O_each_metal_has)": "Ga at 1.89 Å (4 O), Ga at 1.97 Å (3 O), Zn at 2.15 Å (5 O), Zn at 2.18 Å (4 O)", "from_the_defect_Å": 2.55, "in_the_perfect_film": "Ga at 1.89 Å (4 O), Ga at 1.91 Å (4 O), Zn at 2.21 Å (5 O), Zn at 2.24 Å (4 O)", "moved_from_there_Å": 0.09, "initial-state_shift_in_r²SCAN_eV": 0.17, "of_which_the_change_from_the_perfect_film_eV": -0.33, "shift_with_the_hole_eV": {"r²SCAN": -0.01, "LAK": -0.02, "HSE06": 0.0}}, {"line": "Zn 2p of atom 36", "is": "the nearest metal to an H on metal", "neighbours": "O at 1.95, 2.02, 2.13 and 2.32 Å; H at 1.62 Å; nearest metal Ga at 2.76 Å", "from_the_defect_Å": 1.62, "in_the_perfect_film": "O at 1.93, 2.02, 2.06, 2.13 and 2.20 Å; nearest metal Ga at 2.73 Å", "moved_from_there_Å": 0.08, "initial-state_shift_in_r²SCAN_eV": 0.3, "of_which_the_change_from_the_perfect_film_eV": 0.2, "shift_with_the_hole_eV": {"r²SCAN": -0.01, "LAK": -0.03, "HSE06": -0.06}}, {"line": "Ga 2p of atom 26", "is": "a metal with a share of the trapped electrons", "neighbours": "O at 1.97, 1.97 and 1.98 Å; H at 1.88 Å; nearest metal Zn at 2.37 Å", "from_the_defect_Å": 1.82, "in_the_perfect_film": "O at 1.82, 1.83, 1.89 and 1.89 Å; nearest metal Zn at 2.89 Å", "moved_from_there_Å": 0.2, "s_electrons_gained_in_r²SCAN": 0.1, "initial-state_shift_in_r²SCAN_eV": -0.24, "of_which_the_change_from_the_perfect_film_eV": -0.24, "shift_with_the_hole_eV": {"r²SCAN": -0.8, "LAK": -0.8, "HSE06": -0.86}}, {"line": "Zn 2p of atom 44", "is": "a metal with a share of the trapped electrons", "neighbours": "O at 1.89 and 1.97 Å; nearest metal Ga at 2.37 Å", "from_the_defect_Å": 2.52, "in_the_perfect_film": "O at 1.83, 1.83 and 2.01 Å; nearest metal Zn at 2.79 Å", "moved_from_there_Å": 1.62, "s_electrons_gained_in_r²SCAN": 0.08, "initial-state_shift_in_r²SCAN_eV": 0.52, "of_which_the_change_from_the_perfect_film_eV": -0.2, "shift_with_the_hole_eV": {"r²SCAN": -0.14, "LAK": -0.22, "HSE06": -0.2}}], "other_atoms_within_4_Å": {"columns": "the atom (and its neighbours), its distance from the defect in Å, its initial-state shift in r²SCAN, and the change in that from the perfect film, in eV", "rows": ["Ga 8 (4 O, was 5 O) 2.40 0.01 0.04", "O 135 (Ga2Zn, was Ga3Zn) 2.46 0.10 0.00", "O 121 (GaZn2) 2.55 -0.46 -0.21", "O 92 (GaZn3) 2.61 0.14 -0.05", "O 93 (Ga2Zn2) 2.65 0.62 -0.31", "Ga 12 (4 O) 2.76 0.32 -0.19", "O 126 (InZn3) 2.82 -0.02 -0.16", "Zn 61 (4 O) 2.86 0.10 0.06", "O 127 (Ga2Zn) 3.11 0.03 -0.01", "O 117 (InGaZn2) 3.42 0.36 0.00", "Ga 17 (4 O) 3.57 -0.03 -0.06", "O 76 (InGaZn2) 3.62 0.15 0.02", "O 101 (GaZn3) 3.69 0.27 0.07", "Ga 20 (4 O) 3.76 -0.10 -0.08", "O 90 (GaZn3, was GaZn2) 3.78 -0.05 0.07", "Zn 53 (5 O) 3.81 -0.07 -0.03", "Zn 31 (4 O) 3.84 -0.06 0.03", "Zn 59 (4 O) 3.84 0.32 -0.01", "Zn 67 (4 O) 3.86 0.10 0.07", "O 97 (Ga2) 3.86 -0.58 0.10", "O 73 (Ga2Zn) 3.86 0.22 -0.12"]}, "initial-state_shifts_in_r²SCAN_of_the_cell's_83_O": {"mean_change_from_the_perfect_film_of_the_13_within_4_Å_eV": -0.07, "greatest_eV": {"here": 0.77, "at_the_same_sites_in_the_perfect_film": 0.93}, "number_over_+0.8_eV": {"here": 0, "at_the_same_sites_in_the_perfect_film": 2}}, "rough_addition_to_the_shifts_beside_the_defect_if_it_were_alone,_with_no_background_or_free_carriers,_as_a_point_charge_in_the_film's_calculated_static_permittivity_eV": -0.23, "mean_seconds_for_one_hole_on_16_vCPUs,_with_the_last_two_starting_from_r²SCAN's_orbitals": {"the start in PBEsol": 183, "r²SCAN": 216, "LAK": 276, "HSE06": 1937}, "run_times": ["r²SCAN ground state, with core levels and field gradients, in VASP, 2 runs (154 atoms): 414 to 418 s each on 16 vCPUs (AMD EPYC, Intel Xeon).", "single points with a core hole in r²SCAN, then LAK, then HSE06, in VASP, 4 runs (154 atoms): 2,172 to 3,178 s each on 16 vCPUs (AMD EPYC, Intel Xeon).", "LAK ground state, with core levels and field gradients, in VASP (154 atoms): 735 s on 16 vCPUs (AMD EPYC).", "HSE06 ground state, with core levels and field gradients, in VASP (154 atoms): 3,569 s on 16 vCPUs (AMD EPYC)."]}